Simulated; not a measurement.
{"formula": "Zr6Zn5Sn", "space_group": "Immm", "property": "electric field gradients and quadrupole couplings", "method": {"name": "r²SCAN", "program": "dft", "known_error": "In our tests on 74 crystals, 83 quadrupole couplings of various elements lay typically 10% from the measured ones, and within 25% four times in five, though small ones can be far off."}, "notes": ["The gradients are for atoms at rest. Vzz is the tensor's principal value of largest size. A coupling is the size of eQVzz/h, for the isotope's tabulated quadrupole moment Q (Stone, IAEA, INDC(NDS)-0833, 2021). A site's number counts its element's sites in the structure's order.", "Spin–orbit coupling is left out, which can move the gradients at and beside Sn. In our tests it moved some heavy elements' by next to nothing, and Bi's in Bi₂Se₃ by over half."], "caution": "Some of these results are doubtful; see the notes after them.", "structure": {"cell": {"a": 4.389, "b": 7.86, "c": 13.193}, "sites": [["Zr", "4g", 0, 0.236, 0], ["Zr", "8l", 0, 0.2562, 0.3317], ["Zn", "2b", 0, 0.5, 0.5], ["Zn", "4i", 0, 0, 0.1714], ["Zn", "4j", 0.5, 0, 0.3308], ["Sn", "2c", 0.5, 0.5, 0]], "relaxed_in": "r²SCAN", "starting_structure": "a calculated one from the Alexandria database"}, "values": {"sites": {"Zr1": {"Vzz_1e21_V_per_m2": 2.51, "asymmetry": 0.54, "isotope": "91Zr", "quadrupole_coupling_size_MHz": 10.7, "highest_NQR_line_MHz": 3.05}, "Zr2": {"Vzz_1e21_V_per_m2": 2.85, "asymmetry": 0.12, "isotope": "91Zr", "quadrupole_coupling_size_MHz": 12.1, "highest_NQR_line_MHz": 3.63}, "Zn1": {"Vzz_1e21_V_per_m2": -2.34, "asymmetry": 0.56, "Vzz_axis": "along b", "isotope": "67Zn", "quadrupole_coupling_size_MHz": 6.9, "highest_NQR_line_MHz": 1.96}, "Zn2": {"Vzz_1e21_V_per_m2": -2.24, "asymmetry": 0.04, "Vzz_axis": "along b", "isotope": "67Zn", "quadrupole_coupling_size_MHz": 6.6, "highest_NQR_line_MHz": 1.98}, "Zn3": {"Vzz_1e21_V_per_m2": -4.54, "asymmetry": 0.01, "Vzz_axis": "along b", "isotope": "67Zn", "quadrupole_coupling_size_MHz": 13.4, "highest_NQR_line_MHz": 4.02}, "Sn": {"Vzz_1e21_V_per_m2": -10.9, "asymmetry": 0.21}}}, "ground_state": {"method": "r²SCAN", "program": "dft", "energy_above_hull_meV_per_atom": 76, "magnetic_order": "none"}, "notes_on_the_results": {"notes": ["At Zr1, Zr2 and Sn, a coarser mesh of k-points may change the gradient by up to a quarter, or by 0.04 × 10²¹ V/m² where it is small."]}, "run_times": {"this_property": ["r²SCAN single point with electric field gradients (12 atoms, 960 k-points): 19 s on 16 vCPUs (AMD EPYC).", "r²SCAN single point with electric field gradients (12 atoms, 384 k-points): 33 s on 4 vCPUs (AMD EPYC).", "Together these used 7.3 vCPU-minutes."]}}